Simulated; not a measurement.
{"series": "Ni in place of Al at the interfaces of Al3Sc (L12)", "what_changes": "the other material or the faces that meet", "about": "These values are gathered from the members' own records, and the series may have further members that aren't given here. A pair of members is compared in the methods that have both. The methods disagree on it if two put it in opposite orders, each by more than any stated margin, and it's otherwise too close to tell if one is within that margin. Signs are counted likewise. A percentage is null where the mean size is within the margin. Agreement between methods doesn't show that they're right.", "quantities": [{"quantity": "segregation energy, in eV: the guest's lowest form at the interface less its lowest in the bulk, so negative where it's bound", "methods_and_checks": [{"for": ["coincidence interface of Al3Sc(111) with two sheets of graphene"], "about": "r²SCAN+rVV10 relaxations, from a learned potential's search, with the other methods as single points on those structures, scaled to their own lattices. They're at 0 K, with one guest in a small periodic cell. A guest is kept to its named sort of site, in the bulk too, though it may prefer another. In our tests on 6 cases at interfaces, twice the area moved the lowest segregation energy by 0.04 eV on average (8% of the mean size, and at most 0.11 eV), and the change in the work of separation by 0.07 eV on average (8% of the mean size, and at most 0.18 eV). Harder searches on other potentials found a form over 0.05 eV lower, in the bulk or at the interface, in none of 20 random cases, and on the faces in 4 of 20. None of those tests had a compound wire or SiO2. Too few measurements could be compared to pass or fail our segregation energies at interfaces. Against the only one, a loosely measured enthalpy at Al's interface with Al₂O₃, r²SCAN bound the guest too weakly, by 57% of the measured size."}, {"for": ["coincidence interface of Al3Sc(111) with Ti(0001)", "coincidence interface of Al3Sc(111) with O-terminated α-quartz SiO2(0001)"], "about": "r²SCAN relaxations, from a learned potential's search, with the other methods as single points on those structures, scaled to their own lattices. They're at 0 K, with one guest in a small periodic cell. A guest is kept to its named sort of site, in the bulk too, though it may prefer another. In our tests on 6 cases at interfaces, twice the area moved the lowest segregation energy by 0.04 eV on average (8% of the mean size, and at most 0.11 eV), and the change in the work of separation by 0.07 eV on average (8% of the mean size, and at most 0.18 eV). Harder searches on other potentials found a form over 0.05 eV lower, in the bulk or at the interface, in none of 20 random cases, and on the faces in 4 of 20. None of those tests had a compound wire or SiO2. Too few measurements could be compared to pass or fail our segregation energies at interfaces. Against the only one, a loosely measured enthalpy at Al's interface with Al₂O₃, r²SCAN bound the guest too weakly, by 57% of the measured size."}], "members": [{"member": "coincidence interface of Al3Sc(111) with two sheets of graphene", "r²SCAN+rVV10": 0.53, "rev-vdW-DF2": 0.56, "RPBE+D4": 0.54}, {"member": "coincidence interface of Al3Sc(111) with Ti(0001)", "r²SCAN": 0.3, "PBEsol": 0.32, "RPBE": 0.31}, {"member": "coincidence interface of Al3Sc(111) with O-terminated α-quartz SiO2(0001)", "r²SCAN": -1.32, "PBEsol": -1.03, "RPBE": -1.12}], "agreement": {"margin": 0.05, "all methods": {"on_each_member's_sign": {"agree": 3, "disagree": 0}, "on_each_pair's_order": {"agree": 1, "disagree": 0}}, "PBEsol against r²SCAN": {"on_each_member's_sign": {"agree": 2, "disagree": 0}, "on_each_pair's_order": {"agree": 1, "disagree": 0}, "mean_difference": 0.155, "mean_absolute_difference_as_percent_of_the_mean_size": 19.1, "mean_absolute_difference_in_changes_between_members_as_percent_of_their_mean_size": 16.7}, "RPBE against r²SCAN": {"on_each_member's_sign": {"agree": 2, "disagree": 0}, "on_each_pair's_order": {"agree": 1, "disagree": 0}, "mean_difference": 0.105, "mean_absolute_difference_as_percent_of_the_mean_size": 13.0, "mean_absolute_difference_in_changes_between_members_as_percent_of_their_mean_size": 11.7}}}, {"quantity": "change in the ideal work of separation, in eV for each guest, when the interface is parted into two free faces, with the guest on the face of the wire", "methods_and_checks": [{"for": ["coincidence interface of Al3Sc(111) with two sheets of graphene"], "about": "r²SCAN+rVV10 relaxations, from a learned potential's search, with the other methods as single points on those structures, scaled to their own lattices. They're at 0 K, with one guest in a small periodic cell. A guest is kept to its named sort of site, in the bulk too, though it may prefer another. In our tests on 6 cases at interfaces, twice the area moved the lowest segregation energy by 0.04 eV on average (8% of the mean size, and at most 0.11 eV), and the change in the work of separation by 0.07 eV on average (8% of the mean size, and at most 0.18 eV). Harder searches on other potentials found a form over 0.05 eV lower, in the bulk or at the interface, in none of 20 random cases, and on the faces in 4 of 20. None of those tests had a compound wire or SiO2. This sort missed its lab check, of the sign of a guest's effect on adhesion. With the guest in the lowest form that counted on either face, r²SCAN (in some cases r²SCAN+rVV10) had the right sign in 12 of 13 cases where it lowers a measured adhesion, and in 6 of 11 where it raises one (3 of 11 before we found values on oxides' faces unsound, and stopped counting them). With the guest kept on the wire's face those were 9 of 13 and 9 of 11. Most of the measurements are loose, and a bare face can be far more reactive than a real one."}, {"for": ["coincidence interface of Al3Sc(111) with Ti(0001)", "coincidence interface of Al3Sc(111) with O-terminated α-quartz SiO2(0001)"], "about": "r²SCAN relaxations, from a learned potential's search, with the other methods as single points on those structures, scaled to their own lattices. They're at 0 K, with one guest in a small periodic cell. A guest is kept to its named sort of site, in the bulk too, though it may prefer another. In our tests on 6 cases at interfaces, twice the area moved the lowest segregation energy by 0.04 eV on average (8% of the mean size, and at most 0.11 eV), and the change in the work of separation by 0.07 eV on average (8% of the mean size, and at most 0.18 eV). Harder searches on other potentials found a form over 0.05 eV lower, in the bulk or at the interface, in none of 20 random cases, and on the faces in 4 of 20. None of those tests had a compound wire or SiO2. This sort missed its lab check, of the sign of a guest's effect on adhesion. With the guest in the lowest form that counted on either face, r²SCAN (in some cases r²SCAN+rVV10) had the right sign in 12 of 13 cases where it lowers a measured adhesion, and in 6 of 11 where it raises one (3 of 11 before we found values on oxides' faces unsound, and stopped counting them). With the guest kept on the wire's face those were 9 of 13 and 9 of 11. Most of the measurements are loose, and a bare face can be far more reactive than a real one."}], "members": [{"member": "coincidence interface of Al3Sc(111) with two sheets of graphene", "r²SCAN+rVV10": 0.04, "rev-vdW-DF2": 0.03, "RPBE+D4": 0.0}, {"member": "coincidence interface of Al3Sc(111) with Ti(0001)", "note": "In r²SCAN, PBEsol and RPBE, on the faces, the cell without the guest is magnetic, and the guest can change its moments. The clean Al3Sc parts more easily within itself, so this isn't where the joint would break, and its own atoms may also gain by staying on the other face.", "r²SCAN": 0.23, "PBEsol": 0.21, "RPBE": 0.24}, {"member": "coincidence interface of Al3Sc(111) with O-terminated α-quartz SiO2(0001)", "note": "In r²SCAN, PBEsol and RPBE, on the faces, the cell without the guest is magnetic, and the guest can change its moments. The clean Al3Sc parts more easily within itself, so this isn't where the joint would break, and its own atoms may also gain by staying on the other face. So its faces are metastable, and the value of a guest that disturbs them is unsure by up to about 3.8 eV. The bare oxygen-rich face is far more reactive than a real one, and the lowest way of pairing its oxygens wasn't searched for.", "r²SCAN": 1.26, "PBEsol": 1.07, "RPBE": 1.13}], "agreement": {"margin": 0.05, "all methods": {"on_each_member's_sign": {"agree": 2, "disagree": 0, "too_close_to_tell": 1}, "on_each_pair's_order": {"agree": 1, "disagree": 0}}, "PBEsol against r²SCAN": {"on_each_member's_sign": {"agree": 2, "disagree": 0}, "on_each_pair's_order": {"agree": 1, "disagree": 0}, "mean_difference": -0.105, "mean_absolute_difference_as_percent_of_the_mean_size": 14.1, "mean_absolute_difference_in_changes_between_members_as_percent_of_their_mean_size": 16.5}, "RPBE against r²SCAN": {"on_each_member's_sign": {"agree": 2, "disagree": 0}, "on_each_pair's_order": {"agree": 1, "disagree": 0}, "mean_difference": -0.06, "mean_absolute_difference_as_percent_of_the_mean_size": 9.4, "mean_absolute_difference_in_changes_between_members_as_percent_of_their_mean_size": 13.6}}}]}